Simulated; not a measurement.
{"formula": "MoP4", "space_group": "C2/c", "property": "Seebeck coefficient against doping and temperature", "of": {"carriers": "electrons"}, "method": {"name": "Boltzmann equation at a constant relaxation time, on HSE06's bands with spin–orbit coupling, as our own script fitted them to its levels and r²SCAN's", "program": "The DFT code and BoltzTraP2 26.3.1", "known_error": "In our tests on five undoped semimetals at 300 K, it had the wrong sign in two, and missed the measured coefficients by 8 to 79 μV/K, while it gave another, Fe₂VAl, a false gap of about 1 eV. In later tests with the DFT code on ScAs and WSi₂, whose bands overlap by over 1 eV, it had the right signs, and missed their small coefficients by up to 7 μV/K. Our only test on a doped crystal whose bands overlap by over 0.1 eV in r²SCAN was Cu₃SbSe₄, which is really a semiconductor, and there it missed measured coefficients by up to 370 μV/K."}, "notes": ["BoltzTraP2 interpolated the bands from 576 k-points that symmetry leaves distinct, and misses further points near the edges by about 1 meV.", "Each mass is that of one parabolic band with as many electrons and the same conductivity or Seebeck coefficient. Those are of the electrons alone, and count the undoped crystal's own among them.", "The values without an axis are for grains of all orientations side by side. In so low a symmetry the axes are the conductivity's principal ones, which are found anew at each doping and temperature.", "While one sign of carrier conducts, the coefficient depends on how the relaxation time changes with energy, and not on its length. The second set of values has scattering in proportion to the density of states, which in doped crystals missed measurements by more, nearly always falling short, and sometimes had the wrong sign.", "Doping only moves the Fermi level in the static crystal's bands, which is crude at 10²¹ per cm³. Phonon drag and polarons are left out, and whether the crystal can be so doped or so heated isn't calculated.", "The remaining notes are on the crystal's structure and ground state.", "The measured crystal that matches it was made under high pressure, and may be only metastable at normal pressure."], "caution": "Some of these results are doubtful; see the notes after them.", "structure": {"cell": {"a": 5.324, "b": 11.167, "c": 5.861, "beta": 110.8}, "sites": [["Mo", "4e", 0, 0.0595, 0.25], ["P", "8f", 0.222, 0.2769, 0.811], ["P", "8f", 0.2207, 0.4064, 0.3164]], "relaxed_in": "r²SCAN", "starting_structure": "a measured one from the Crystallography Open Database"}, "values": {"net_doping_per_cm3": [1e+18, 1e+19, 1e+20, 1e+21], "seebeck_coefficient_microvolt_per_K": {"300 K": [-44, -133, -97, -31], "600 K": [-35, -70, -152, -60], "900 K": [-30, -46, -140, -88]}, "seebeck_coefficient_with_scattering_by_density_of_states_microvolt_per_K": {"300 K": [-62, -91, -37, -14], "600 K": [-1, -20, -62, -17], "900 K": [23, 15, -38, -22]}, "seebeck_coefficient_by_axis_microvolt_per_K": {"best conducting": {"300 K": [-160, -183, -92, -30], "600 K": [124, -171, -159, -57], "900 K": [129, -144, -186, -83]}, "second": {"300 K": [91, -24, -112, -30], "600 K": [-142, 98, -172, -62], "900 K": [-125, 120, -171, -93]}, "third": {"300 K": [-70, -157, -91, -36], "600 K": [-115, -127, -98, -66], "900 K": [-135, -135, -2, -90]}}, "conductivity_over_relaxation_time_1e18_per_ohm_m_s": {"300 K": [0.84, 1.2, 7.6, 50], "600 K": [3.0, 3.1, 7.4, 48], "900 K": [6.1, 6.2, 8.6, 45]}, "conductivity_over_relaxation_time_by_axis_1e18_per_ohm_m_s": {"best conducting": {"300 K": [1.0, 1.8, 12, 77], "600 K": [3.4, 3.8, 11, 73], "900 K": [7.1, 6.8, 12, 68]}, "second": {"300 K": [0.97, 0.99, 6.6, 53], "600 K": [3.4, 3.1, 6.8, 51], "900 K": [6.5, 6.8, 7.9, 48]}, "third": {"300 K": [0.54, 0.78, 4.0, 21], "600 K": [2.3, 2.5, 4.0, 21], "900 K": [4.8, 5.0, 5.8, 20]}}, "undoped_seebeck_coefficient_microvolt_per_K": {"300 K": -27, "600 K": -31, "900 K": -29}, "undoped_seebeck_coefficient_with_scattering_by_density_of_states_microvolt_per_K": {"300 K": -53, "600 K": 1, "900 K": 23}, "undoped_seebeck_coefficient_by_axis_microvolt_per_K": {"best conducting": {"300 K": 106, "600 K": 127, "900 K": 130}, "second": {"300 K": -146, "600 K": -137, "900 K": -123}, "third": {"300 K": -59, "600 K": -114, "900 K": -135}}, "undoped_conductivity_over_relaxation_time_1e18_per_ohm_m_s": {"300 K": 0.84, "600 K": 3.0, "900 K": 6.1}, "undoped_conductivity_over_relaxation_time_by_axis_1e18_per_ohm_m_s": {"best conducting": {"300 K": 1.0, "600 K": 3.5, "900 K": 7.1}, "second": {"300 K": 0.97, "600 K": 3.4, "900 K": 6.5}, "third": {"300 K": 0.54, "600 K": 2.3, "900 K": 4.8}}, "undoped_carriers_of_each_sign_per_cm3": {"300 K": 5.5e+18, "600 K": 2.2e+19, "900 K": 4.9e+19}, "fermi_level_above_the_conduction_band_bottom_eV": {"300 K": [0.0, 0.02, 0.13, 0.38], "600 K": [-0.01, 0.01, 0.1, 0.37], "900 K": [-0.02, -0.01, 0.07, 0.35]}, "conductivity_mass_in_electron_masses": {"300 K": [0.32, 0.33, 0.37, 0.56], "600 K": [0.38, 0.38, 0.4, 0.58], "900 K": [0.44, 0.44, 0.46, 0.62]}, "seebeck_mass_in_electron_masses": {"300 K": [0.49, 0.51, 0.75, 1.0], "600 K": [0.7, 0.71, 0.8, 1.0], "900 K": [0.83, 0.83, 0.87, 1.0]}, "highest_power_factor_over_relaxation_time_1e10_W_per_m_K2_s": {"300 K": 7.3, "600 K": 22, "900 K": 38}, "doping_at_that_power_factor_per_cm3": {"300 K": 1e+20, "600 K": 3e+20, "900 K": 5e+20}, "seebeck_coefficient_at_that_power_factor_microvolt_per_K": {"300 K": -89, "600 K": -106, "900 K": -116}, "with_a_coefficient_of_at_least_100_microvolt_per_K": {"highest_power_factor_over_relaxation_time_1e10_W_per_m_K2_s": {"300 K": 7.1}, "doping_at_that_power_factor_per_cm3": {"300 K": 9e+19}, "seebeck_coefficient_at_that_power_factor_microvolt_per_K": {"300 K": -100}}, "gap_of_these_bands_eV": 0.03}, "ground_state": {"method": "r²SCAN", "program": "dft", "energy_above_hull_meV_per_atom": 0, "magnetic_order": "none"}, "notes_on_the_results": {"notes": ["The bands are r²SCAN's, corrected by a fit to HSE06's own levels at 96 k-points. Near the edges the fit misses a point that is left out of it by about 18 meV, on average.", "The bands have a gap of 0.03 eV, against an overlap of 0.22 eV in r²SCAN with spin–orbit coupling. A narrow gap or an overlap can change much with the method, and these results with it.", "Within 0.3 eV of their bottom, the conduction bands have minima at a point near k = (0, 0.12, 0) (2 valleys) and at a point near k = (0.57, 0, −0.03) (2 valleys, 0.09 eV higher). Here k is in the reciprocal axes of the conventional cell. Near the conduction band's bottom the fit misses one of HSE06's own levels by 30 meV, so a valley there may be only the fit's, and the electrons' masses and coefficients may be well off. Valleys with a barrier of under 15 meV between them count as one.", "If the real crystal has a gap, even HSE06 may leave it too narrow or closed, since the structure was relaxed without one, which can move the bonds that set it.", "The undoped crystal's own electrons and holes change the coefficient by 10 μV/K or more up to 10¹⁹ per cm³ at 300 K, up to 10²⁰ at 600 K and up to 10²⁰ at 900 K, and the second set's often at heavier doping and lower temperature too. Those values hang on the gap, and on giving electrons and holes the same relaxation time.", "The undoped values hang on the gap, and the coefficient above all on the assumption that electrons and holes have the same relaxation time. At 600 and 900 K the two sets disagree even in its sign, so the bands alone don't settle it.", "The highest power factor is sought among the dopings of 10¹⁷ to 10²¹ per cm³ that give the coefficient the carriers' own sign, and leave the Fermi level within 0.5 eV of the gap. At 300 K its coefficient is under 100 μV/K in size, so the carriers' own conduction of heat would leave a poor thermoelectric."]}, "run_times": {"this_property": ["r²SCAN+SOC single point with band energies, 9 runs (10 atoms, 420 k-points): from 13 s (bands at 15 k-points) to 34 s (bands at 148 k-points) on 16 vCPUs (AMD EPYC), summing to 3.8 min.", "Gaussian-process model of a hybrid's correction to the bands, 5 runs: 1 to 2 s each on 4 vCPUs (Intel Xeon), summing to 6 s.", "HSE06+SOC single point with band energies, 4 runs (10 atoms, 36 k-points, light settings): from 5.9 min to 12 min (both of those: bands at 19 k-points) on 16 vCPUs (AMD EPYC), summing to 32 min.", "BoltzTraP2, band interpolation and Boltzmann transport (10 atoms, 5 bands, 576 irreducible k-points): 27 s on 4 vCPUs (Intel Xeon).", "BoltzTraP2, band interpolation and search for valleys (10 atoms, 5 bands, 576 irreducible k-points): 23 s on 4 vCPUs (Intel Xeon).", "Together these used 9.5 vCPU-hours."]}}